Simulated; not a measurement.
{"material": "Hf0.5Zr0.5O2 with Ga on 6.25% of the cation sites and compensating vacancies on 1.56% of the O sites, as a (001) film at -3% biaxial strain", "series": ["Hf0.5Zr0.5O2 with 2 X on cation sites and 1 anion vacancy, in a cell of 32 formula units, as a (001) film at -3% strain: the element X changes", "Hf0.5Zr0.5O2 with 2 Ga on cation sites and 1 anion vacancy, in a cell of 32 formula units, as a (001) film: the strain changes", "Fluorite oxides with 2 Ga on cation sites and 1 anion vacancy, in a cell of 32 formula units, as a (001) film at -3% strain: the host changes"], "method": "Plane-wave PAW DFT in our DFT code, with static nuclei, in a neutral periodic cell of 32 formula units, Hf15Zr15Ga2O63. Structures were searched with the learned potential PET-MAD, which also proposed the steps, and relaxed on r²SCAN+rVV10's forces at the k-point (¼, ¼, ¼). Values in r²SCAN, PBEsol and LDA are each relaxed again in that functional, on its own lattice, and HSE06's are single points on the r²SCAN+rVV10 structures. Energies, gaps and charges are taken on four k-points that include Γ, after a search for lower electronic states, which also tries spin in the main method, and in the others if the gap is narrow. A gap is between the last filled and the first empty level there, a defect's included. The smooth cutoff is centred at 570 eV, or 510 eV in HSE06. The film is a bulk cell with no surfaces, whose plane is held at this strain from the same composition's stress-free polar phase (positive is tensile). It can stretch and shear out of that plane. The polar phase's long axis is a, its polar and spacer layers alternate along b, and its polar axis is c. Space groups are those of the pure oxides. Each phase was tested for a plateau by relaxing its atoms further, towards 0.001 eV/Å, and then its cell if they moved, and any fall of over 0.5 meV per formula unit was kept. The cations are in one fixed quasi-random arrangement. Coordinations are Hoppe's effective ones, with their weighted bond lengths. PET-MAD tried each compensating vacancy or guest anion on each site in turn, separately in each stress-free phase. The search for the tetragonal phase leans against forms in which Hf and Zr lose their eighth bond, and of two searches for a sevenfold phase, one that keeps it whole is preferred to one that half collapses. Each rival phase is clamped to the same plane, in the lowest of the orientations that fit it best. The polar phase has the film's named orientation, and is listed again in its own lowest one, which is the fair match for its rivals. Lattices are in the first one's axes. The orientations that are tried follow the pure phase's shape and symmetry, so with dopants or vacancies an untried one can lie lower. The other methods keep the main one's orientations, which needn't be their lowest, as the functionals differ in how far they favour a denser one. A phase that wasn't found may last in an orientation that fits less well. Two cells' levels are lined up by the mean electrostatic potential at their O atoms. There is no vibrational, surface or interface energy.", "known_errors": ["The checks against measurements give mean differences, for r²SCAN+rVV10 unless another method is named. Our marks were set beforehand. A value's is in brackets, and changes between compositions or stresses have to be within 50% of their size, with 80% going the right way.", "The polar phase's lattice constants, against measured ones of HfO2 with Ce, Y or Zr and of ZrO2: 0.6% off on 16 values (mark 1%). This met our marks.", "The HSE06 gap, against a film of Hf0.5Zr0.5O2: 6% too high on 1 value (mark 10%). This met our marks.", "The tetragonal phase's energy over the monoclinic's at 0 K, against the heats of that change in hot HfO2 and ZrO2: 28% too high on 2 values (mark 30%); the change is 98% off. This missed our marks.", "Whether the dopants with which one lab found a high remanent polarisation (Y, La, Sr, Ba, Nd, Sm and Er) favour polar over monoclinic HfO2, at 6.25%, more than those with a low one (Al, Ga, In, Mg, Co and Ni): 42 of 42 pairs go the right way. This met our marks. The order within either group wasn't tested.", "Which way HfO2's phases move with more Y, Sr, Ba, Mg or Ce, against experiment: 5 of 6 go the right way. This met our marks. The wrong one is Mg's.", "Other dopants weren't checked, nor the effects of vacancies or strain.", "VASP's r²SCAN+rVV10 differs by 6% on 23 energies (of 36 meV per formula unit on average).", "In undoped crystals, on 33 energies (of 47 meV per formula unit on average), the differences from the RPA are 6% for r²SCAN+rVV10, 33% for r²SCAN, 13% for PBEsol, 35% for LDA and 50% for HSE06.", "A doped cell's stress-free phases are searched twice, the second time harder. So a lower form may remain.", "Another quasi-random arrangement of the dopants changed 84 energies between phases by 24% on average, and 28 meV per formula unit at most."], "energy_over_the_polar_phase_meV_per_formula_unit": {"monoclinic (P2₁/c)": {"r²SCAN+rVV10": -31.1, "r²SCAN": -46.2, "PBEsol": -45.1, "LDA": -31.4, "HSE06": -53.7, "methods_agree_on_the_sign": "yes"}, "antipolar orthorhombic (Pbca)": {"r²SCAN+rVV10": -73.6, "r²SCAN": -65.2, "PBEsol": -69.2, "LDA": -75.4, "HSE06": -68.6, "methods_agree_on_the_sign": "yes"}, "tetragonal (P4₂/nmc)": {"r²SCAN+rVV10": -20.8, "r²SCAN": -18.4, "PBEsol": -19.9, "LDA": -33.9, "HSE06": -23.7, "methods_agree_on_the_sign": "yes"}, "best-oriented polar": {"r²SCAN+rVV10": -59.0, "r²SCAN": -55.9, "PBEsol": -56.4, "LDA": -59.7, "HSE06": -62.7, "methods_agree_on_the_sign": "yes"}}, "lowest_of_these": {"r²SCAN+rVV10": "antipolar", "r²SCAN": "antipolar", "PBEsol": "antipolar", "LDA": "antipolar", "HSE06": "antipolar"}, "changes": {"from": "Hf0.5Zr0.5O2 with Ga on 6.25% of the cation sites and compensating vacancies on 1.56% of the O sites, as a (001) film at 0% biaxial strain", "the monoclinic (P2₁/c) phase's energy over that of the polar phase in the film's named orientation, in meV per formula unit": {"r²SCAN+rVV10": -5.9, "r²SCAN": -8.1, "PBEsol": -3.3, "LDA": -0.7, "HSE06": -6.4, "methods_agree_on_the_sign": "too close to tell"}, "the antipolar orthorhombic (Pbca) phase's energy over that of the polar phase in the film's named orientation, in meV per formula unit": {"r²SCAN+rVV10": -71.5, "r²SCAN": -68.6, "PBEsol": -68.2, "LDA": -71.8, "HSE06": -75.8, "methods_agree_on_the_sign": "yes"}, "the tetragonal (P4₂/nmc) phase's energy over that of the polar phase in the film's named orientation, in meV per formula unit": {"r²SCAN+rVV10": -37.1, "r²SCAN": -35.5, "PBEsol": -36.1, "LDA": -43.8, "HSE06": -41.1, "methods_agree_on_the_sign": "yes", "note": "In the other case the tetragonal cell has lost many of its eighth bonds."}, "the best-oriented polar phase's energy over that of the polar phase in the film's named orientation, in meV per formula unit": {"r²SCAN+rVV10": -59.0, "r²SCAN": -55.9, "PBEsol": -56.4, "LDA": -59.7, "HSE06": -62.7, "methods_agree_on_the_sign": "yes"}, "the polar phase's gap, in eV": {"r²SCAN+rVV10": 0.15, "r²SCAN": 0.14, "PBEsol": 0.12, "LDA": 0.12, "HSE06": 0.16, "methods_agree_on_the_sign": "yes"}, "the polar phase's last filled and first empty levels, in eV": {"HSE06": [0.11, 0.27]}}, "phases": {"polar orthorhombic (Pca2₁)": {"search": "PET-MAD relaxed 17 starts, of which 17 kept this phase, and r²SCAN+rVV10 refined 1.", "r²SCAN+rVV10": {"a_b_c_A": [5.086, 4.876, 5.16], "angles_deg": [90.2, 90.4, 90.0], "volume_per_cation_site_A3": 31.99, "by_element": {"Ga": {"coordination": 5.4, "bond_A": 1.966, "bader_charge_e": 2.03}, "Hf": {"coordination": 6.8, "bond_A": 2.108, "bader_charge_e": 2.72}, "Zr": {"coordination": 6.6, "bond_A": 2.115, "bader_charge_e": 2.68}, "O": {"coordination": 3.4, "bond_A": 2.101, "bader_charge_e": -1.35}}, "mean_anion_shifts_from_fluorite_A": {"tetragonal_along_a": 0.325, "polar_along_c": 0.269, "antipolar_along_c": 0.272}, "mean_stress_in_the_plane_GPa": -14.8, "rms_shift_from_the_pure_phase_A": 0.13}, "r²SCAN": {"a_b_c_A": [5.106, 4.887, 5.171], "angles_deg": [90.3, 90.4, 90.0]}, "PBEsol": {"a_b_c_A": [5.078, 4.872, 5.156], "angles_deg": [90.3, 90.4, 90.0]}, "LDA": {"a_b_c_A": [5.03, 4.836, 5.118], "angles_deg": [90.3, 90.4, 90.0]}, "gap_eV": {"r²SCAN+rVV10": 4.17, "r²SCAN": 4.18, "PBEsol": 3.69, "LDA": 3.71, "HSE06": 5.3}, "lowest_sites_found": [{"what": "anion vacancy", "bonded_sites": ["Ga", "Zr", "Zr"], "nearest_dopant_A": 2.1}]}, "monoclinic (P2₁/c)": {"search": "PET-MAD relaxed 20 starts, of which 20 kept this phase, and r²SCAN+rVV10 refined 4.", "r²SCAN+rVV10": {"a_b_c_A": [5.086, 4.876, 5.394], "angles_deg": [97.3, 90.2, 90.0], "volume_per_cation_site_A3": 33.17, "by_element": {"Ga": {"coordination": 5.3, "bond_A": 1.973, "bader_charge_e": 2.0}, "Hf": {"coordination": 6.5, "bond_A": 2.1, "bader_charge_e": 2.71}, "Zr": {"coordination": 6.4, "bond_A": 2.106, "bader_charge_e": 2.67}, "O": {"coordination": 3.3, "bond_A": 2.095, "bader_charge_e": -1.34}}, "mean_stress_in_the_plane_GPa": -12.9}, "r²SCAN": {"a_b_c_A": [5.106, 4.887, 5.421], "angles_deg": [97.5, 90.2, 90.0]}, "PBEsol": {"a_b_c_A": [5.078, 4.872, 5.399], "angles_deg": [97.6, 90.1, 90.0]}, "LDA": {"a_b_c_A": [5.03, 4.836, 5.35], "angles_deg": [97.7, 90.1, 90.0]}, "gap_eV": {"r²SCAN+rVV10": 4.14, "r²SCAN": 4.19, "PBEsol": 3.63, "LDA": 3.61, "HSE06": 5.3}, "last_filled_and_first_empty_levels'_shifts_from_the_polar_phase_eV": {"HSE06": [-0.08, -0.08]}, "lowest_sites_found": [{"what": "anion vacancy", "bonded_sites": ["Ga", "Hf", "Zr"], "nearest_dopant_A": 2.0}]}, "antipolar orthorhombic (Pbca)": {"search": "PET-MAD relaxed 17 starts, of which 17 kept this phase, and r²SCAN+rVV10 refined 1.", "r²SCAN+rVV10": {"a_b_c_A": [5.086, 4.876, 5.266], "angles_deg": [90.5, 89.9, 90.0], "volume_per_cation_site_A3": 32.65, "by_element": {"Ga": {"coordination": 5.2, "bond_A": 1.99, "bader_charge_e": 2.01}, "Hf": {"coordination": 6.8, "bond_A": 2.126, "bader_charge_e": 2.72}, "Zr": {"coordination": 6.6, "bond_A": 2.134, "bader_charge_e": 2.68}, "O": {"coordination": 3.4, "bond_A": 2.119, "bader_charge_e": -1.35}}, "mean_stress_in_the_plane_GPa": -3.8}, "r²SCAN": {"a_b_c_A": [5.106, 4.887, 5.275], "angles_deg": [90.5, 89.9, 90.0]}, "PBEsol": {"a_b_c_A": [5.078, 4.872, 5.261], "angles_deg": [90.5, 89.8, 90.0]}, "LDA": {"a_b_c_A": [5.03, 4.836, 5.223], "angles_deg": [90.6, 89.8, 90.0]}, "gap_eV": {"r²SCAN+rVV10": 4.03, "r²SCAN": 4.11, "PBEsol": 3.56, "LDA": 3.52, "HSE06": 5.19}, "last_filled_and_first_empty_levels'_shifts_from_the_polar_phase_eV": {"HSE06": [-0.09, -0.21]}, "lowest_sites_found": [{"what": "anion vacancy", "bonded_sites": ["Ga", "Zr", "Zr"], "nearest_dopant_A": 2.1}]}, "tetragonal (P4₂/nmc)": {"search": "PET-MAD relaxed 17 starts, of which 17 kept this phase, and r²SCAN+rVV10 refined 1.", "r²SCAN+rVV10": {"a_b_c_A": [5.086, 4.876, 5.236], "angles_deg": [89.3, 90.0, 90.0], "volume_per_cation_site_A3": 32.46, "by_element": {"Ga": {"coordination": 4.0, "bond_A": 1.872, "bader_charge_e": 2.0}, "Hf": {"coordination": 6.3, "bond_A": 2.108, "bader_charge_e": 2.72}, "Zr": {"coordination": 6.5, "bond_A": 2.133, "bader_charge_e": 2.69}, "O": {"coordination": 3.1, "bond_A": 2.102, "bader_charge_e": -1.35}}, "mean_stress_in_the_plane_GPa": -8.4, "rms_shift_from_the_pure_phase_A": 0.15, "share_of_Hf_and_Zr_with_eight_bonds_of_those_that_vacancies_allow": 0.99}, "r²SCAN": {"a_b_c_A": [5.106, 4.887, 5.288], "angles_deg": [87.6, 89.5, 90.0]}, "PBEsol": {"a_b_c_A": [5.078, 4.872, 5.22], "angles_deg": [89.3, 90.0, 90.0]}, "LDA": {"a_b_c_A": [5.03, 4.836, 5.152], "angles_deg": [89.6, 89.9, 90.0]}, "gap_eV": {"r²SCAN+rVV10": 4.57, "r²SCAN": 4.54, "PBEsol": 4.07, "LDA": 4.09, "HSE06": 5.7}, "last_filled_and_first_empty_levels'_shifts_from_the_polar_phase_eV": {"HSE06": [-0.14, 0.25]}, "lowest_sites_found": [{"what": "anion vacancy", "bonded_sites": ["Ga", "Hf", "Hf", "Hf"], "nearest_dopant_A": 2.4}]}, "best-oriented polar": {"search": "PET-MAD relaxed 18 starts, of which 18 kept this phase, and r²SCAN+rVV10 refined 1.", "r²SCAN+rVV10": {"a_b_c_A": [5.086, 4.876, 5.301], "angles_deg": [90.0, 90.2, 90.0], "volume_per_cation_site_A3": 32.87, "by_element": {"Ga": {"coordination": 5.1, "bond_A": 1.967, "bader_charge_e": 2.01}, "Hf": {"coordination": 6.7, "bond_A": 2.12, "bader_charge_e": 2.72}, "Zr": {"coordination": 6.5, "bond_A": 2.128, "bader_charge_e": 2.68}, "O": {"coordination": 3.3, "bond_A": 2.113, "bader_charge_e": -1.35}}, "mean_stress_in_the_plane_GPa": -5.0}, "r²SCAN": {"a_b_c_A": [5.106, 4.887, 5.318], "angles_deg": [90.0, 90.2, 90.0]}, "PBEsol": {"a_b_c_A": [5.078, 4.872, 5.294], "angles_deg": [90.0, 90.2, 90.0]}, "LDA": {"a_b_c_A": [5.03, 4.836, 5.248], "angles_deg": [90.0, 90.3, 90.0]}, "gap_eV": {"r²SCAN+rVV10": 4.01, "r²SCAN": 4.04, "PBEsol": 3.57, "LDA": 3.55, "HSE06": 5.13}, "last_filled_and_first_empty_levels'_shifts_from_the_polar_phase_eV": {"HSE06": [-0.16, -0.33]}}, "non-polar orthorhombic (Pbcn)": {"not_found": "It wasn't found without stress, so it wasn't tried as a film."}}, "r²SCAN+rVV10_structure_of_the_polar_phase": {"cell_A": [[10.172, 0.0, 0.0], [0.0, 9.752, 0.0], [-0.068, -0.044, 10.32]], "fractional_positions": {"Ga": "0.9999 0.0094 0.0079; 0.2224 0.4951 0.2682", "Hf": "0.0173 0.0097 0.5018; 0.9857 0.2339 0.7582; 0.0149 0.5084 0.5018; 0.9935 0.7422 0.2475; 0.2673 0.2404 0.5007; 0.2653 0.7335 0.4886; 0.4812 0.2480 0.2502; 0.4832 0.2467 0.7512; 0.5226 0.5118 0.9961; 0.5161 0.5107 0.4945; 0.4877 0.7372 0.2474; 0.7316 0.0118 0.7488; 0.7656 0.2396 0.9987; 0.7674 0.2394 0.5008; 0.7724 0.7462 0.9996", "Zr": "0.9846 0.2399 0.2502; 0.0200 0.5095 0.0037; 0.9831 0.7446 0.7494; 0.2323 0.0106 0.2470; 0.2449 0.0086 0.7452; 0.2601 0.2454 0.0080; 0.2322 0.5114 0.7463; 0.2688 0.7299 0.0143; 0.5103 0.0133 0.9966; 0.5157 0.0090 0.4961; 0.4796 0.7400 0.7430; 0.7326 0.0118 0.2458; 0.7388 0.5098 0.2488; 0.7352 0.5111 0.7475; 0.7676 0.7410 0.4963", "O": "0.1284 0.1480 0.1319; 0.1194 0.1457 0.3804; 0.1341 0.1495 0.6314; 0.1148 0.1025 0.8888; 0.0647 0.4109 0.1865; 0.1851 0.4118 0.4398; 0.0608 0.4118 0.6865; 0.1833 0.4095 0.9226; 0.1428 0.6321 0.1356; 0.1175 0.6407 0.3754; 0.1299 0.6492 0.6236; 0.1234 0.6600 0.8809; 0.0827 0.8953 0.1403; 0.1788 0.9046 0.4177; 0.0709 0.9122 0.6808; 0.3794 0.1082 0.1259; 0.3689 0.1021 0.3742; 0.3827 0.1050 0.6252; 0.3619 0.1188 0.8740; 0.3135 0.3496 0.1866; 0.4368 0.3348 0.4347; 0.3151 0.3402 0.6801; 0.4359 0.3420 0.9344; 0.3963 0.6145 0.1125; 0.3657 0.5951 0.3605; 0.3789 0.6017 0.6168; 0.3724 0.6055 0.8716; 0.3236 0.8426 0.1799; 0.4349 0.8329 0.4271; 0.3145 0.8392 0.6627; 0.3823 0.8684 0.9083; 0.6272 0.1510 0.1222; 0.6197 0.1504 0.3729; 0.6305 0.1497 0.6248; 0.6142 0.1482 0.8745; 0.5661 0.4165 0.1816; 0.6870 0.4137 0.4352; 0.5638 0.4170 0.6814; 0.6912 0.4144 0.9299; 0.6414 0.6490 0.1236; 0.6203 0.6464 0.3727; 0.6285 0.6505 0.6212; 0.6193 0.6542 0.8739; 0.5671 0.9096 0.1722; 0.6834 0.9124 0.4277; 0.5619 0.9146 0.6814; 0.6731 0.9090 0.9279; 0.8816 0.0987 0.1200; 0.8695 0.1003 0.3758; 0.8827 0.1014 0.6257; 0.8598 0.1076 0.8725; 0.8141 0.3348 0.1800; 0.9342 0.3366 0.4339; 0.8171 0.3346 0.6863; 0.9426 0.3319 0.9382; 0.8885 0.6079 0.1254; 0.8728 0.6036 0.3739; 0.8795 0.6030 0.6243; 0.8722 0.6065 0.8770; 0.8231 0.8411 0.1814; 0.9369 0.8399 0.4272; 0.8149 0.8409 0.6780; 0.9364 0.8517 0.9263"}}, "notes_on_the_results": {"doubts": ["Of the Hf and Zr that could have eight bonds in the tetragonal cell, fewer keep them in r²SCAN (53%) than in r²SCAN+rVV10 (99%). So that cell has distorted there, and part of the difference between the functionals is one of structure."]}, "run_times": ["one phase's search with PET-MAD, and its r²SCAN+rVV10 relaxations in our DFT code, 5 runs (95 atoms): 739 to 1,706 s each on 4 vCPUs (AMD EPYC).", "one phase's search with PET-MAD, and its r²SCAN+rVV10 relaxations in our DFT code, 5 runs (95 atoms): 730 to 2,903 s each on 8 vCPUs (AMD EPYC).", "tighter r²SCAN+rVV10 relaxations of the phases in our DFT code, 6 runs (95 atoms): 112 to 225 s each on 8 vCPUs (Intel Xeon).", "one phase's r²SCAN+rVV10 relaxations in our DFT code as a clamped film, with starts and steps from PET-MAD, 5 runs (95 atoms): 160 to 486 s each on 8 vCPUs (AMD EPYC, Intel Xeon).", "r²SCAN+rVV10 single points in our DFT code, with a search for lower electronic states and Bader charges (95 atoms): 1,445 s on 8 vCPUs (AMD EPYC).", "the phases, bands and saddle relaxed again in r²SCAN, in our DFT code, with steps from PET-MAD (95 atoms): 1,798 s on 8 vCPUs (AMD EPYC).", "tighter r²SCAN relaxations of the phases in our DFT code (95 atoms): 316 s on 8 vCPUs (AMD EPYC).", "r²SCAN single points in our DFT code, with a search for lower electronic states (95 atoms): 1,089 s on 8 vCPUs (AMD EPYC).", "the phases, bands and saddle relaxed again in PBEsol, in our DFT code, with steps from PET-MAD (95 atoms): 1,109 s on 8 vCPUs (AMD EPYC).", "tighter PBEsol relaxations of the phases in our DFT code (95 atoms): 304 s on 8 vCPUs (Intel Xeon).", "PBEsol single points in our DFT code, with a search for lower electronic states (95 atoms): 532 s on 8 vCPUs (Intel Xeon).", "the phases, bands and saddle relaxed again in LDA, in our DFT code, with steps from PET-MAD (95 atoms): 3,304 s on 8 vCPUs (Intel Xeon).", "tighter LDA relaxations of the phases in our DFT code (95 atoms): 315 s on 8 vCPUs (Intel Xeon).", "LDA single points in our DFT code, with a search for lower electronic states (95 atoms): 174 s on 8 vCPUs (AMD EPYC).", "HSE06 single points in our DFT code, with a search for lower electronic states (95 atoms): 3,090 s on 16 vCPUs (Intel Xeon)."]}